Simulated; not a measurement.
{"formula": "ZnC16O4N2H16", "space_group": "P2/c", "property": "a calculation that gave no result", "of": {"calculation": "the study of a defect", "settings": {"put": "vacancy", "on": "H", "light": true}}, "method": {"name": "the study of a defect, for the crystal as relaxed in r²SCAN+rVV10", "program": "VASP 6.6.1"}, "notes": ["The remaining notes are on the crystal's structure and ground state.", "The gap in r²SCAN+rVV10 is typically 20 to 30% too narrow, by our tests."], "caution": "The crystal's structure or ground state is in some doubt; see the notes after the results.", "structure": {"cell": {"a": 9.106, "b": 5.522, "c": 17.401, "beta": 114.65}, "sites": [["N", "4g", 0.1645, 0.1115, 0.3322], ["H", "4g", 0.043, 0.272, 0.5355], ["H", "4g", 0.0625, 0.1722, 0.4159], ["H", "4g", 0.2443, 0.3615, 0.5586], ["H", "4g", 0.2765, -0.0272, 0.7546], ["H", "4g", 0.2016, 0.1351, 0.6203], ["H", "4g", 0.2386, 0.1244, 0.0229], ["H", "4g", 0.4556, 0.2859, 0.8512], ["H", "4g", 0.4593, 0.3907, 0.07], ["Zn", "2e", 0, 0.3392, 0.25], ["C", "4g", 0.1452, 0.5001, 0.143], ["C", "4g", 0.1624, 0.3058, 0.5862], ["C", "4g", 0.1538, 0.0699, 0.4055], ["C", "4g", 0.2719, 0.0165, 0.8143], ["C", "4g", 0.2503, 0.096, 0.964], ["C", "4g", 0.3706, 0.1892, 0.8687], ["C", "4g", 0.3609, 0.233, 0.9458], ["C", "4g", 0.4584, 0.41, 0.0076], ["O", "4g", 0.059, 0.4372, 0.6823], ["O", "4g", 0.2072, 0.2973, 0.1473]], "relaxed_in": "r²SCAN+rVV10", "starting_structure": "a measured one from the Crystallography Open Database"}, "ground_state": {"method": "r²SCAN+rVV10", "program": "our DFT code", "energy_above_hull_meV_per_atom": 174, "magnetic_order": "none"}, "notes_on_the_results": {"notes": ["Its levels aren't settled, since at a charge of +3, +1 and −1 a run didn't finish or didn't settle.", "The remaining notes are on the crystal's structure and ground state.", "The crystal's relaxation moved far from the starting structure.", "Its volume ends 8% smaller than in the measured structure from which it began. The calculation leaves out thermal and zero-point expansion."]}, "run_times": {"this_calculation": ["Our DFT code, r²SCAN single point, 2 runs (78 atoms): 9 s (12 k-points) and 23 s (60 k-points) on 16 vCPUs (AMD EPYC).", "Our DFT code, r²SCAN single point with band energies, 3 runs (78 atoms): from 21 s (30 k-points, bands at 4 k-points) to 30 s (12 k-points, bands at 49 k-points) on 16 vCPUs, summing to 78 s.", "Our DFT code, HSE06 single point with band energies (78 atoms, 12 k-points, bands at 4 k-points): 5.7 min on 32 vCPUs (Intel Xeon).", "Our DFT code, r²SCAN DFPT Γ-point phonons, permittivity and Born charges with their ground state (78 atoms, 24 k-points, further k-points of its own for the field's response): 4.2 min on 16 vCPUs (AMD EPYC)."]}}